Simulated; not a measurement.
{"formula": "Ca2Hf7O16", "space_group": "R-3", "property": "pair of antisites", "of": {"defect": "Ca and Hf on each other's sites", "charge": 0}, "method": {"name": "r²SCAN supercell, relaxed in a fixed cell", "program": "dft", "known_error": "It wasn't checked against measurement; in seven tests a larger cell changed it by up to 0.34 eV, and may change it by more where the two atoms aren't neighbours or leave their sites."}, "notes": ["Two nearby atoms of unlike elements, from among Ca and Hf, were exchanged in a supercell of 100 atoms that repeats every 11.4 Å, and all atoms were relaxed in the fixed cell.", "Only the neutral defect was calculated, though in a crystal with a gap a charged one may cost less.", "An element's sites are numbered in the order in which the structure lists them.", "The values leave out spin–orbit coupling.", "The remaining notes are on the crystal's structure and ground state.", "The gap in r²SCAN is typically 20 to 30% too narrow, by our tests."], "values": {"energy_to_exchange_two_nearby_atoms_eV": 1.73}, "structure": {"cell": {"a": 6.327, "c": 26.355}, "sites": [["Ca", "6c", 0, 0, 0.3333], ["Hf", "3a", 0, 0, 0], ["Hf", "18f", 0.0016, 0.3725, 0.8859], ["O", "6c", 0, 0, 0.238], ["O", "6c", 0, 0, 0.4263], ["O", "18f", 0.0076, 0.2882, 0.9596], ["O", "18f", 0.0135, 0.2876, 0.1361]], "relaxed_in": "r²SCAN", "starting_structure": "a calculated one from the Materials Project"}, "ground_state": {"method": "r²SCAN", "program": "dft", "energy_above_hull_meV_per_atom": 3, "magnetic_order": "none"}, "notes_on_the_results": {"notes": ["The cheapest pair is Ca–Hf2 (3.61 Å), whose exchange takes 1.73 eV.", "The mean distance to the atoms that were nearest to each site goes from 2.51 to 2.34 Å with Hf on Ca's site (8 O, which end at 2.02 to 3.14 Å) and from 2.10 to 2.30 Å with Ca on Hf2's site (5 O, which end at 2.20 to 2.40 Å). The distances that shorten by 0.4 Å or more, to under 3.6 Å, are 2 Hf–O from 2.49 to 2.05 Å, 1 O–O from 3.46 to 2.92 Å, 1 O–O from 3.46 to 3.06 Å, 1 O–O from 4.17 to 3.24 Å, 1 O–O from 3.89 to 3.33 Å and 1 O–O from 3.89 to 3.44 Å. One O atom moves by 0.6 Å.", "The crystal's gap in r²SCAN is 4.91 eV, and the swap leaves 2.0 empty states in it, about 4.6 eV above the valence band.", "A learned potential (PET-OMat) gave DFT its first guesses, and found no other low minimum by pushing the atoms around this pair, leaving aside any in which it goes back. Also relaxed: Ca–Hf1 (3.65 Å), 0.60 eV higher."]}, "run_times": {"this_property": ["The learned potential PET-OMat, relaxations of a supercell with an antisite pair (100 atoms, 2 defect positions): 1.7 min on 16 vCPUs (AMD EPYC).", "r²SCAN relaxation in a fixed cell, 3 runs (100 atoms, 9 k-points, 5 steps): 73 s to 1.7 min each on 16 vCPUs (AMD EPYC), summing to 4.6 min.", "r²SCAN single point, 5 runs (100 atoms): from 1.7 min to 2.3 min (both of those: 9 k-points, spin-polarised) on 16 vCPUs (AMD EPYC), summing to 10 min.", "r²SCAN single point, 2 runs (25 atoms): 6 s (36 k-points) and 21 s (64 k-points) on 4 vCPUs.", "Together these used 4.4 vCPU-hours.", "Its runs, timed or not, include those on the perfect crystal."]}}